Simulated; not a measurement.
{"subject": "Segregation of Cl in place of Rh to the Σ3 (112)[1-10] symmetric tilt boundary of RhAl (CsCl type)", "series": ["Guests in place of Rh at the Σ3 (112)[1-10] symmetric tilt boundary of RhAl (CsCl type), in which the guest changes", "Cl in place of Rh at the grain boundaries of RhAl (CsCl type), in which the boundary changes"], "method": "Plane-wave PAW r²SCAN in our DFT code, at a cutoff of 450 eV, with no spin–orbit coupling, zero-point energy or entropy. The periodic cell has 192 sites and one guest for every 0.87 nm² of the boundary, 9.9 Å from its images. Its size is fixed, and its second boundary, whose atoms are held, is 14.8 Å away. The learned potential PET-MAD proposed forms at the boundary from 42 starts. r²SCAN relaxed 4 of those forms, mostly the likeliest to be lowest. The perfect crystal, in a cell of 128 sites, was searched likewise. Throughout, the perfect crystal included, the guest replaces one Rh atom. It may prefer another sort of site, which isn't compared here. A guest beside a vacancy wasn't tried, and a large one may lie lower there. Relaxations ran to 0.015 eV/Å, looser than the program's default, on 4 k-points with a Gaussian smearing of 0.25 eV. Each energy is a single point on 22 k-points, at a smearing of 0.15 eV, with a search for lower electronic states, extrapolated to no smearing. In those the program solves a few k-points and interpolates to the rest, which isn't its default, and the search's trials take a coarser mesh. The other cells' meshes are about as dense. The other methods are such single points on r²SCAN's lowest structures, scaled to their own volume of RhAl: PBEsol (390 eV, lengths × 0.9977) and RPBE (390 eV, lengths × 1.0142). Neighbours are an element's atoms up to 1.25 times as far as its nearest. A segregation energy is a form's energy less that of the guest's lowest form in the perfect crystal, so a negative one means that the boundary binds it. The perfect crystal's lowest form was also relaxed in r²SCAN in a cell of 432 sites. That changes its lowest energy by -0.21 eV in r²SCAN, and the segregation energies count from there. PBEsol and RPBE take r²SCAN's change. Whether the guest would dissolve or precipitate isn't tested.", "known_errors": "In our tests on 6 cases in conducting compounds, twice the area moved the lowest segregation energy by 0.03 eV on average (3% of the mean size, and at most 0.05 eV), and the change in the work of separation by 0.02 eV on average (2% of the mean size, and at most 0.03 eV). Harder searches on other potentials found a form over 0.05 eV lower, in the bulk or at the boundary, in 1 of 20 random cases, and on the faces in 1 of 20. The wider cells were of NiAl, RuAl and TiN, the searches were in those, ZrN and TaN, and neither had a silicide or an antisite. ", "lab_check": "Too few measurements could be compared to pass or fail our segregation energies in conducting compounds. Against the only one, a loosely measured free energy in NiAl, r²SCAN bound the guest too strongly, by 438% of the measured size.", "clean_boundary": {"method": "r²SCAN", "crystal": "CsCl type", "sigma": 3, "disorientation_deg": 60.0, "energy_J_m2": 0.646, "excess_volume_A": 0.18, "work_of_separation_J_m2": 3.93, "roomiest_hole_radius_A": 1.9, "roomiest_hole_radius_in_the_bulk_A": 1.67, "repeat_in_coincidence_cells": 1, "found_by": "A search of 1,212 trials on interatomic potentials, ranked by the learned PET-MAD, varied the grains' slide, the boundary's number of atoms and its repeat, at the crystal's composition. r²SCAN relaxed the lowest candidates, and this is the lowest of those that ended soundly, or the simplest that ties with it."}, "in_the_perfect_crystal": [{"form": "in place of Rh", "r²SCAN": {"site_without_the_guest": {"neighbours": "8 Al at a mean 2.58 Å and 6 Rh at a mean 2.98 Å", "Voronoi_volume_A3": 13.2}, "guest_off_that_site_A": 0.5, "guest_to_neighbours_A": {"Al": [2.42, 2.43, 2.43, 2.44, 2.87, 2.88, 2.88, 2.88], "Rh": [2.57, 3.09, 3.09, 3.1, 3.11]}, "guest_Voronoi_volume_A3": 13.8, "largest_move_of_the_host_A": 0.11, "guest_Bader_charge_e": -1.13}}], "at_the_boundary": [{"form": "in place of Rh, 0.8 Å from the plane", "such_places_per_nm2": 9.2, "r²SCAN": {"site_without_the_guest": {"neighbours": "7 Al at a mean 2.58 Å and 6 Rh at a mean 2.95 Å", "Voronoi_volume_A3": 13.7}, "guest_off_that_site_A": 0.7, "guest_to_neighbours_A": {"Rh": [2.3], "Al": [2.38, 2.44, 2.68, 2.84]}, "guest_Voronoi_volume_A3": 14.9, "largest_move_of_the_host_A": 0.25, "guest_Bader_charge_e": -0.97, "segregation_energy_eV": -1.48}}, {"form": "in place of Rh, 1.6 Å from the plane (the tightest site)", "such_places_per_nm2": 9.2, "r²SCAN": {"site_without_the_guest": {"neighbours": "8 Al at a mean 2.58 Å and 6 Rh at a mean 2.98 Å", "Voronoi_volume_A3": 13.3}, "guest_off_that_site_A": 0.97, "guest_to_neighbours_A": {"Al": [2.22, 2.27, 2.69], "Rh": [2.53, 2.57, 3.07]}, "guest_Voronoi_volume_A3": 14.4, "largest_move_of_the_host_A": 0.39, "guest_Bader_charge_e": -1.09, "segregation_energy_eV": -0.44}}, {"form": "in place of Rh, on the plane (the roomiest site)", "such_places_per_nm2": 4.6, "r²SCAN": {"site_without_the_guest": {"neighbours": "8 Al at a mean 2.62 Å and 6 Rh at a mean 3.04 Å", "Voronoi_volume_A3": 14.0}, "guest_off_that_site_A": 0.87, "guest_to_neighbours_A": {"Al": [2.36, 2.36, 2.63, 2.8, 2.8], "Rh": [2.44, 2.44]}, "guest_Voronoi_volume_A3": 15.0, "largest_move_of_the_host_A": 0.22, "guest_Bader_charge_e": -1.02, "segregation_energy_eV": -0.34}}], "lowest_form": {"segregation_energy_eV": {"r²SCAN": -1.48, "PBEsol": -1.28, "RPBE": -1.25}, "agreement": "The methods agree on the sign. In r²SCAN, PBEsol and RPBE the boundary binds the guest. They span 0.23 eV, or 16% of the largest.", "second_code": "On the same structures and the relaxations' k-points, VASP's r²SCAN differs from our DFT code's by -0.009 eV, or 0.6% of the value."}, "cohesion": {"method": "The cell is parted at the weakest cut that was found for the clean boundary (others may be as weak) by 13 Å of vacuum, with a dipole correction, and relaxed. The change in the work of separation is the guest's energy on the faces less that in its lowest form at the boundary (Rice and Wang's measure), so a positive one strengthens it and a negative one embrittles it. This is ideal brittle parting, with no plasticity, and it matters only as far as the guest gathers there. r²SCAN relaxed 4 of the potential's forms on the faces.", "lab_check": "Too few measurements could be compared to pass or fail our changes to cohesion in conducting compounds. r²SCAN had the right sign for 0 of 2 guests that mechanical tests find to strengthen NiAl's boundaries, or for 2 of 2 with the guest left where the cut finds it. No other compound was checked.", "with_the_guest_in_its_lowest_form_on_or_just_under_either_face": {"form": "1.9 Å beyond the outermost plane of a face that ends in Al and Rh, with one Rh site left empty 2.5 Å away", "r²SCAN": {"site_without_the_guest": {"neighbours": "5 Al at a mean 2.50 Å and 3 Rh at a mean 2.93 Å"}, "guest_off_that_site_A": 2.48, "guest_to_neighbours_A": {"Al": [2.14]}, "largest_move_of_the_host_A": 0.17, "guest_Bader_charge_e": -0.86, "change_in_work_function_eV": 0.49, "segregation_energy_eV": -6.38}, "change_in_work_of_separation_eV_per_guest": {"r²SCAN": -4.91, "PBEsol": -4.41, "RPBE": -4.56}, "at_this_coverage": {"r²SCAN": {"J_m2": -0.91, "percent_of_the_clean_work": -23.0}}, "agreement": "The methods agree on the sign. In r²SCAN, PBEsol and RPBE it lowers the work of separation of the boundary. They span 0.50 eV, or 10% of the largest."}, "with_the_guest_left_where_that_cut_finds_it": {"form": "2.0 Å beyond the outermost plane of a face that ends in Al and Rh, with one Rh site left empty 4.0 Å away", "r²SCAN": {"site_without_the_guest": {"neighbours": "5 Al at a mean 2.50 Å and 3 Rh at a mean 2.93 Å"}, "guest_off_that_site_A": 3.98, "guest_to_neighbours_A": {"Al": [2.19], "Rh": [2.67]}, "largest_move_of_the_host_A": 0.22, "guest_Bader_charge_e": -0.79, "change_in_work_function_eV": 0.38, "segregation_energy_eV": -6.28}, "change_in_work_of_separation_eV_per_guest": {"r²SCAN": -4.81, "PBEsol": -4.36, "RPBE": -4.4}, "at_this_coverage": {"r²SCAN": {"J_m2": -0.89, "percent_of_the_clean_work": -22.6}}, "agreement": "The methods agree on the sign. In r²SCAN, PBEsol and RPBE it lowers the work of this parting, which isn't the easiest. They span 0.45 eV, or 9% of the largest."}}, "structure": {"about": "The lowest form at the boundary, relaxed in r²SCAN, in Å, from the guest outwards. The boundary is normal to z.", "cell": [[8.425, 5.159, 0.0], [-8.425, 5.159, 0.0], [0.0, 0.0, 29.547]], "atoms": "Cl 0.00 0.00 0.00; Rh 0.25 0.50 2.23; Al -2.15 -0.56 0.85; Al 0.21 -2.36 -0.57; Al 2.49 -0.51 0.84; Al -1.91 1.21 -1.72; Al 0.21 2.91 -0.55; Al 0.21 -0.50 -2.93; Rh -1.94 -1.41 -1.79; Rh -2.01 2.13 0.85; Al 2.29 1.20 -1.68; Al 0.21 -2.23 2.17; Rh 2.34 -1.40 -1.75; Rh 2.38 2.11 0.84; Rh 0.20 2.08 -2.97; Rh -1.88 -3.07 0.81; Al 0.21 3.01 2.13; Rh 2.28 -3.05 0.81; Al -1.91 1.27 3.30; Rh -1.89 -1.32 3.31; Rh -4.00 0.36 -0.59; Al 2.35 1.27 3.31; Rh 2.32 -1.33 3.33; Rh 0.20 -3.08 -2.98; Rh 4.42 0.35 -0.58; Rh -1.90 3.76 -1.70; Al 0.21 -0.46 4.54; Rh -1.89 0.35 -4.17; Rh -4.04 0.42 2.21; Al -4.00 -2.27 -0.56; Al -1.91 -3.95 -1.69; Rh 2.29 0.34 -4.16; Rh 0.21 -4.84 -0.58; Al 4.40 -2.26 -0.56; Rh 4.46 0.41 2.21; Al -4.02 -0.52 -2.95; Rh 0.21 2.13 4.58; Al -4.01 -2.21 2.17; Al -1.92 -2.23 -4.16; Al 2.31 -2.22 -4.16; Rh 0.21 -4.77 2.19; Al 4.42 -0.52 -2.94; Al 4.41 -2.19 2.17; Rh -3.99 2.06 -3.01; Rh -1.90 3.83 3.34; Al -1.89 2.94 -4.15; Al -1.88 -3.89 3.31; Al 0.20 4.65 -2.94; Rh 0.21 -3.02 4.60; Al 0.20 1.22 -5.38; Rh 0.20 -1.36 -5.40; Al 2.30 2.94 -4.15; Rh 4.38 2.04 -3.00; Al -4.00 -0.45 4.55; Rh -1.90 0.40 5.77; Al -6.10 -0.48 0.81; Rh 2.32 0.41 5.77; Al 4.43 -0.46 4.55; Al -1.90 -2.17 5.76; Al -6.11 1.21 -1.69; Rh -4.01 2.13 4.60; Rh -6.11 -1.39 -1.71; Al 0.21 4.70 4.55; Al 2.32 -2.17 5.76; Al 6.52 -0.49 0.81; Rh 0.20 3.82 -5.40; Al 0.20 -3.94 -5.38; Rh 4.43 2.13 4.60; Al -1.90 2.99 5.76; Al -4.00 1.21 -5.38; Rh -4.01 -1.35 -5.39; Al -1.90 -0.49 -6.59; Al 2.31 2.99 5.76; Al 2.30 -0.49 -6.59; Al 4.40 1.21 -5.38; Al -6.13 1.27 3.31; Rh -6.10 -1.32 3.34; Rh 4.42 -1.35 -5.38; Al 0.21 1.27 6.99; Rh 0.21 -1.31 6.99; Rh -1.90 2.09 -6.59; Rh 2.30 2.09 -6.59; Rh -6.12 0.35 -4.16; Rh -1.91 -3.07 -6.60; Rh 2.31 -3.07 -6.59; Rh 6.52 0.35 -4.16; Rh 0.20 0.37 -7.80; Rh 0.21 3.85 6.98; Al 0.21 -3.89 6.99; Al 0.20 -2.20 -7.80; Al -4.01 1.27 6.99; Rh -4.01 -1.31 6.99; Al 0.20 2.96 -7.80; Al 4.42 1.26 6.99; Rh 4.42 -1.31 6.99; Rh -6.11 0.41 5.78; Al -1.90 -0.45 8.20; Al 2.31 -0.45 8.20; Rh -1.90 2.13 8.20; Rh 6.53 0.41 5.78; Rh 2.31 2.13 8.20; Rh -4.01 0.37 -7.80; Rh -1.90 -3.03 8.20; Rh 4.41 0.37 -7.80; Al -6.12 -0.49 -6.59; Rh 2.31 -3.03 8.20; Al -4.01 -2.20 -7.80; Rh 0.20 -4.78 -7.81; Al 4.41 -2.20 -7.80; Al 6.52 -0.49 -6.59; Al -1.91 1.24 -9.03; Rh -1.91 -1.33 -9.02; Al 2.30 1.24 -9.03; Rh 2.31 -1.33 -9.02; Rh 0.20 0.40 9.41; Al 0.20 -2.17 9.41; Al 0.20 2.99 9.41; Rh -1.91 3.83 -9.02; Al -1.91 -3.92 -9.03; Rh -4.01 0.40 9.41; Al -6.11 -0.45 8.20; Al 0.20 -0.46 -10.25; Rh 4.42 0.40 9.41; Rh 0.20 2.11 -10.20; Al -4.01 -2.17 9.41; Al 6.52 -0.45 8.20; Rh 0.20 -4.76 9.41; Al 4.42 -2.17 9.41; Rh 0.20 -3.05 -10.20; Rh -1.90 -1.31 10.63; Al -1.90 1.27 10.64; Rh 2.31 -1.31 10.63; Al 2.31 1.27 10.64; Al -6.12 1.24 -9.03; Rh -6.12 -1.33 -9.02; Al -4.01 -0.46 -10.25; Rh -4.01 2.11 -10.20; Al 4.41 -0.46 -10.25; Al 0.20 4.70 -10.25; Rh 4.41 2.11 -10.20; Rh -1.90 3.85 10.63; Al -1.90 -3.89 10.64; Rh -1.91 0.42 -11.46; Rh 2.30 0.42 -11.46; Al -1.91 -2.18 -11.49; Al 0.20 -0.45 11.85; Al 2.31 -2.18 -11.49; Rh 0.20 2.13 11.80; Al -1.91 2.98 -11.49; Al 2.31 2.98 -11.49; Rh 0.20 -3.03 11.80; Rh -6.12 -1.31 10.63; Al -6.12 1.27 10.64; Al -4.01 -0.45 11.85; Rh -4.01 2.13 11.81; Al 4.41 -0.45 11.85; Rh 0.20 -1.30 -12.60; Al 0.20 1.29 -12.63; Al 0.20 4.71 11.85; Rh 4.41 2.13 11.81; Rh -6.12 0.42 -11.46; Rh 0.20 3.85 -12.60; Rh 6.52 0.42 -11.46; Al 0.20 -3.86 -12.63; Rh -1.91 0.43 13.07; Rh 2.31 0.43 13.07; Rh -4.01 -1.30 -12.60; Al -4.01 1.29 -12.63; Rh 4.41 -1.30 -12.60; Al -1.91 -2.17 13.10; Al 4.41 1.29 -12.63; Al 2.31 -2.17 13.10; Al -1.91 2.99 13.10; Al 2.31 2.99 13.10; Al -1.91 -0.43 -13.97; Al 2.30 -0.43 -13.97; Rh 0.20 -1.30 14.20; Rh -1.91 2.16 -13.97; Al 0.20 1.29 14.24; Rh 2.30 2.16 -13.97; Rh -1.91 -3.00 -13.97; Rh -6.12 0.42 13.07; Rh 2.30 -3.00 -13.97; Rh 6.52 0.43 13.07; Rh 0.20 3.85 14.20; Al 0.20 -3.86 14.24; Rh -4.01 -1.30 14.20; Al -4.01 1.29 14.24; Rh 4.41 -1.30 14.20; Al 4.41 1.29 14.24; Al -6.12 -0.43 -13.97; Al 6.52 -0.43 -13.97"}, "run_times": ["relaxations with the learned potential PET-MAD, which propose the guest's sites, 3 runs (128 to 192 atoms): 109 to 243 s each on 16 vCPUs (AMD EPYC, Intel Xeon).", "r²SCAN relaxation in our DFT code, 11 runs (128 to 192 atoms): 104 to 520 s each on 8 vCPUs (AMD EPYC, Intel Xeon).", "r²SCAN single point, with a search for lower electronic states, in our DFT code, 6 runs (128 to 432 atoms): 32 to 151 s each on one H100.", "PBEsol stresses of the perfect crystal, for its lattice, in our DFT code (2 atoms): 10 s on 16 vCPUs (AMD EPYC).", "PBEsol single point, with a search for lower electronic states, in our DFT code, 2 runs (128 to 192 atoms): 18 to 36 s each on one H100.", "PBEsol single point, with a search for lower electronic states, in our DFT code, 4 runs (128 to 192 atoms): 21 to 35 s each on one H200.", "RPBE stresses of the perfect crystal, for its lattice, in our DFT code (2 atoms): 8 s on 16 vCPUs (AMD EPYC).", "RPBE single point, with a search for lower electronic states, in our DFT code, 2 runs (128 to 192 atoms): 19 to 42 s each on one H100.", "RPBE single point, with a search for lower electronic states, in our DFT code, 4 runs (128 to 192 atoms): 20 to 39 s each on one H200.", "r²SCAN single point, with a search for lower electronic states, in our DFT code, 3 runs (192 atoms): 46 to 71 s each on one H200.", "r²SCAN single point, with a search for lower electronic states, in our DFT code, 4 runs (128 to 192 atoms): 207 to 1,156 s each on 16 vCPUs (AMD EPYC).", "PBEsol single point, with a search for lower electronic states, in our DFT code (192 atoms): 530 s on 16 vCPUs (Intel Xeon).", "RPBE single point, with a search for lower electronic states, in our DFT code (192 atoms): 556 s on 16 vCPUs (AMD EPYC).", "r²SCAN relaxation in our DFT code, 6 runs (192 to 432 atoms): 14 to 35 s each on one H100.", "r²SCAN relaxation in our DFT code, 3 runs (192 atoms): 416 to 974 s each on 16 vCPUs (AMD EPYC, Intel Xeon)."]}